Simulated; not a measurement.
{"formula": "AgAlP2S6", "space_group": "C2", "property": "Bader charges", "method": {"name": "r²SCAN+rVV10, with Bader's analysis of the density", "program": "our DFT code", "known_error": "In our tests on over 100 crystals, our DFT code's and VASP's mean charges of an element differed by 0.01 e in the median, and by about 0.3 e at most, in perchlorates, where our DFT code's match a calculation with all the electrons."}, "notes": ["A Bader charge is not an oxidation state: in a salt it's usually smaller, and in an alloy it also counts how the atoms share the space.", "Our own script averages the atoms' charges, and gives any maximum of the density on a bond between two like atoms of a non-metal or metalloid to those atoms.", "The remaining notes are on the crystal's structure and ground state.", "r²SCAN+rVV10 puts Cu's and Ag's filled d levels too high, so such a compound's gap is typically 0.6 to 1.1 eV too narrow, and can close."], "structure": {"cell": {"a": 6.016, "b": 10.429, "c": 6.762, "beta": 106.75}, "sites": [["Ag", "2a", 0, 0, 0], ["Al", "2a", 0, 0.666, 0], ["P", "4c", 0.0554, 0.3334, 0.1697], ["S", "4c", 0.2134, 0.506, 0.2516], ["S", "4c", 0.2265, 0.6803, 0.7514], ["S", "4c", 0.2549, 0.8131, 0.249]], "relaxed_in": "r²SCAN+rVV10", "starting_structure": "a calculated one, made by putting other elements into a structure from the Materials Project or the Crystallography Open Database and relaxing it with the learned potential PET-OMat"}, "values": {"mean_charges_e": {"Ag": 0.47, "Al": 2.32, "P": 1.19, "S": -0.86}, "mean_basin_volumes_Å3": {"Ag": 17.9, "Al": 5.0, "P": 11.1, "S": 26.3}}, "ground_state": {"method": "r²SCAN+rVV10", "program": "our DFT code", "energy_above_hull_meV_per_atom": 0, "magnetic_order": "none"}, "run_times": {"this_property": ["Our DFT code, r²SCAN+rVV10 single point with Bader charges (10 atoms, 180 k-points): 29 s on 4 vCPUs (AMD EPYC)."]}}